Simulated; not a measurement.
{"formula": "AlP", "space_group": "F-43m", "property": "a dopant's or impurity's charge states, levels and formation energy", "of": {"defect": "Si on Al's site"}, "series": ["Guests on Al's site in AlP (F-43m)", "Si on Al's site in different crystals"], "results": {"r²SCAN": {"method": {"name": "r²SCAN supercell at one k-point, searched from several starting structures in PBEsol, corrected for its size, and set against HSE06's band edges", "program": "VASP 6.6.1 for the supercells and the alignment of the band edges, and our DFT code for the host's permittivities, gap in HSE06 and competing phases, with our own scripts for the search, the relaxations and the size correction", "known_error": "As it's run here, 16 levels of single donors were 0.12 eV from measured ones on average, or 39% of their mean depth. It gave no value for 4 more, which may be the harder ones. The tests of the method as it's run here weren't blind: the calculation, and our rules for which values count, were refined after results on those cases had been seen, though nothing was fitted to them. With earlier builds and no larger supercell, a blind test missed our pass mark on 20 donors, whose depths were 0.15 eV from measured ones on average (75% of the mean depth). Formation energies were checked only for 8 interstitial 3d metals in Si, and were 0.43 eV (16%) from measured ones on average, and mostly too low.", "formation_energies": "They are VASP's, all lowered by 0.01 eV, which is our DFT code's difference from it on single points at a charge of +1, each with its own elements. That is because VASP's PAW files here are lighter."}, "values": {"host_band_gap_in_HSE06_eV": 2.28, "stable_charges": [1, 0], "further_charges_may_be_stable": true, "transition_levels": [{"charges": "+1/0", "above_valence_band_eV": null, "below_conduction_band_eV": null}], "formation_energy_with_fermi_level_at_valence_band_top_eV": {"+1": -1.25, "0": null}, "formation_energy_with_fermi_level_in_mid_gap_eV": -0.11, "growth_for_these_energies": {"favours_the_defect": "most", "chemical_potentials_from_elements_at_0_K_eV": {"Si": -0.25, "Al": -1.38}, "in_equilibrium_with": ["solid SiP from the Materials Project"]}, "unpaired_electrons": {"+1": 0, "0": 1}}, "bader_charges": {"method": "Bader's partition of r²SCAN's density in our DFT code, on VASP's structures and spins, in units of e. They are usually much smaller than formal charges.", "by_the_cell's_charge": {"+1": {"guest": 1.99, "atom_that_it_replaces": 2.21, "nearest_neighbours": [{"element": "P", "count": 4, "mean_charge": -1.99, "in_the_perfect_crystal": -2.21}]}}}, "second_code": {"method": "Our DFT code repeated the stable states in r²SCAN as single points on VASP's structures and spins, with its own PAW files and its own energies of the elements. It then searched each for a lower electronic state, with the spin free and the atoms held. The structures, the band edges, any change in a larger supercell and any hydrogen-like estimate are taken from the first calculation, so those aren't checked. For a localised carrier only the closed shell at its structure was repeated, since its energy is taken from that.", "formation_energy_from_the_elements_in_mid_gap": {"VASP_eV": 1.03, "dft_eV": 1.02, "difference_as_percent": -0.6}, "search_by_charge": {"+1": "It found no state more than 0.05 eV lower."}}}, "HSE06": {"method": {"name": "HSE06 supercell at one k-point, with the atoms relaxed from where r²SCAN left them after a search in PBEsol, and corrected for its size", "program": "Our DFT code, after the semilocal runs in VASP 6.6.1, with our own scripts for the search, the relaxations and the size correction", "known_error": "As it's run here, 19 levels of single donors were 0.10 eV from measured ones on average, or 32% of their mean depth. It gave no value for 1 more, which may be the harder ones. The tests of the method as it's run here weren't blind: the calculation, and our rules for which values count, were refined after results on those cases had been seen, though nothing was fitted to them. With an earlier build of VASP, no larger supercell and the atoms held, a blind test missed our pass mark on 20 donors, whose depths were 0.13 eV from measured ones on average (59% of the mean depth)."}, "values": {"host_band_gap_eV": 2.28, "stable_charges": [1, 0], "further_charges_may_be_stable": true, "transition_levels": [{"charges": "+1/0", "rests_on": "a hydrogen-like model with r²SCAN's band mass", "above_valence_band_eV": 2.23, "below_conduction_band_eV": 0.05, "kind": "shallow donor"}]}}, "DD-RSH-CAM": {"method": {"name": "DD-RSH-CAM supercell at one k-point, with the atoms relaxed from where r²SCAN left them after a search in PBEsol, and corrected for its size", "program": "Our DFT code, after the semilocal runs in VASP 6.6.1, with our own scripts for the search, the relaxations and the size correction", "known_error": "As it's run here, 20 levels of single donors were 0.15 eV from measured ones on average, or 50% of their mean depth, and mostly too deep. The tests of the method as it's run here weren't blind: the calculation, and our rules for which values count, were refined after results on those cases had been seen, though nothing was fitted to them. With an earlier build of VASP, no larger supercell and the atoms held, a blind test missed our pass mark on 17 donors, whose depths were 0.19 eV from measured ones on average (79% of the mean depth)."}, "values": {"host_band_gap_eV": 2.49, "stable_charges": [1, 0], "further_charges_may_be_stable": true, "transition_levels": [{"charges": "+1/0", "rests_on": "a hydrogen-like model with r²SCAN's band mass", "above_valence_band_eV": 2.44, "below_conduction_band_eV": 0.05, "kind": "shallow donor"}]}}}, "agreement": "The functionals r²SCAN, HSE06 and DD-RSH-CAM agree that this defect can turn positive (a donor level), and that it is stable at a charge of +1 and 0. A level counts here however deep it is, and needn't dope the crystal. Further charges may be stable in each. The one level that can be compared is (+1/0): HSE06 and DD-RSH-CAM make it shallow by the same hydrogen-like model, and differ by under 1% of the gap. Levels that aren't settled in r²SCAN are left out of this comparison, and may differ more. These results aren't independent: the hybrids start from r²SCAN's structures and spins, or from each other's, and try no other charge, and r²SCAN takes HSE06's band edges.", "formation_energy_from_the_elements_in_mid_gap": {"about": "The guest comes from its element at 0 K, and any atom that it replaces returns to its own, so no compound limits their chemical potentials. The Fermi level is in the middle of HSE06's gap, and each method has its own lowest charge there. The elements have r²SCAN's structures and magnetic orders in each method, but for weak moments and moves worth under 0.05 eV, and any change that r²SCAN found in a larger supercell is added in each. Unless it's noted otherwise, the r²SCAN and rev-vdW-DF2 values are VASP's, shifted by our DFT code's difference from it on single points in r²SCAN. The HSE06 value comes from the same code and supercells as its levels, with no dispersion forces. The rev-vdW-DF2 value comes from single points in VASP on r²SCAN's structures and spins, at each charge within 0.5 eV of the lowest in r²SCAN. HSE06's and rev-vdW-DF2's formation energies haven't been checked against measurements.", "r²SCAN": {"program": "VASP, shifted towards our DFT code", "charge": 1, "energy_eV": 1.02}, "HSE06": {"program": "our DFT code", "charge": 1, "energy_eV": 1.03, "by_charge_with_fermi_level_at_valence_band_top_eV": {"+1": -0.11}}, "rev-vdW-DF2": {"program": "VASP, shifted towards our DFT code", "charge": 1, "energy_eV": 0.96}, "agreement": {"on_the_sign": "they agree", "spread_eV": 0.07, "spread_as_percent_of_the_mean_size": 7}}, "explaining_quantities": {"about": "These are for the first supercell, and the charges that came out stable, except those whose energy is only an estimate. Each functional relaxes from the last one's structure, and stops once it's predicted to gain under 8 meV more (16 in r²SCAN, after its first step), so distances may be a few hundredths of an Å off its own minimum, or still the last one's. One k-point can split bonds that should be equal, by as much as 6% for a soft centre in a narrow gap, and so a splitting of that size doesn't show a real distortion. A guest's move off its site may be false too. Orbitals are Kohn–Sham ones at the supercell's one k-point, which misses the band edges, and count from that functional's own valence-band top with no correction for the cell's charge, so they aren't transition levels. The nearest atoms needn't all be bonded.", "host_band_edges_on_r²SCAN's_structure_with_the_mean_potentials_aligned": {"r²SCAN": {"valence_band_top_eV": 0.0, "conduction_band_bottom_eV": 1.93}, "HSE06": {"valence_band_top_eV": -0.3, "conduction_band_bottom_eV": 1.98}}, "host_static_permittivity_in_r²SCAN_principal_values": [9.5, 9.5, 9.5], "r²SCAN": {"moments_and_shares": "within VASP's atomic spheres", "nearest_atoms_of_the_replaced_atom_Å": {"P": [2.37, 2.37, 2.37, 2.37]}, "by_charge": {"+1": {"no_atom_moved_in_this_functional": true, "nearest_atoms_Å": {"P": [2.3, 2.3, 2.3, 2.3]}, "guest_off_its_site_Å": 0.01, "largest_move_of_a_host_atom_Å": 0.08, "the_cell's_moment_μB": 0, "highest_filled_orbital": {"eV": -0.13, "percent_on_the_guest": 0}, "lowest_empty_orbital": {"eV": 2.33, "percent_on_the_guest": 23}}, "0": {"is_settled": false, "nearest_atoms_Å": {"P": [2.31, 2.31, 2.32, 2.32]}, "guest_off_its_site_Å": 0.07, "largest_move_of_a_host_atom_Å": 0.12, "percent_of_the_trapped_carrier_on_the_guest": 32}}}, "HSE06": {"moments_and_shares": "Hirshfeld's and Voronoi's, in our DFT code", "nearest_atoms_of_the_replaced_atom_Å": {"P": [2.37, 2.37, 2.37, 2.37]}, "by_charge": {"+1": {"no_atom_moved_in_this_functional": true, "nearest_atoms_Å": {"P": [2.3, 2.3, 2.3, 2.3]}, "guest_off_its_site_Å": 0.01, "largest_move_of_a_host_atom_Å": 0.08, "the_cell's_moment_μB": 0, "highest_filled_orbital": {"eV": -0.17, "percent_on_the_guest": 0}, "lowest_empty_orbital": {"eV": 2.74, "percent_on_the_guest": 8}}}}, "DD-RSH-CAM": {"moments_and_shares": "Hirshfeld's and Voronoi's, in our DFT code", "nearest_atoms_of_the_replaced_atom_Å": {"P": [2.37, 2.37, 2.37, 2.37]}, "by_charge": {"+1": {"no_atom_moved_in_this_functional": true, "nearest_atoms_Å": {"P": [2.3, 2.3, 2.3, 2.3]}, "guest_off_its_site_Å": 0.01, "largest_move_of_a_host_atom_Å": 0.08, "the_cell's_moment_μB": 0, "highest_filled_orbital": {"eV": -0.18, "percent_on_the_guest": 0}, "lowest_empty_orbital": {"eV": 2.95, "percent_on_the_guest": 8}}}}}, "structure": {"host": {"relaxed_in": "r²SCAN", "relaxed_by": "our DFT code", "cell": {"a": 5.478}, "sites": [["Al", "4a", 0, 0, 0], ["P", "4c", 0.25, 0.25, 0.25]], "starting_structure": "a measured one from the Crystallography Open Database"}, "defect_in_r²SCAN": {"supercell_vectors_Å": [[-8.218, 0.0, 8.218], [0.0, 8.218, 8.218], [-8.218, 8.218, 0.0]], "the_16_nearest_atoms_from_the_guest_by_charge_Å": {"+1": [["P", 1.33, -1.33, -1.32], ["P", 1.33, 1.32, 1.33], ["P", -1.32, -1.33, 1.33], ["P", -1.33, 1.32, -1.33], ["Al", -2.74, 2.74, 0.03], ["Al", -2.74, 0.02, 2.74], ["Al", 0.03, 2.74, -2.74], ["Al", 2.74, 2.74, -0.02], ["Al", -0.03, 2.74, 2.74], ["Al", 2.74, 0.02, -2.74], ["Al", -2.74, -2.75, -0.03], ["Al", -0.03, -2.75, -2.74], ["Al", -2.74, -0.04, -2.75], ["Al", 2.74, -2.75, 0.03], ["Al", 2.75, -0.04, 2.75], ["Al", 0.03, -2.75, 2.74]], "0, not settled": [["P", 1.31, 1.4, 1.31], ["P", 1.36, -1.24, -1.4], ["P", -1.32, 1.37, -1.32], ["P", -1.41, -1.24, 1.37], ["Al", 2.73, -2.66, -0.03], ["Al", -0.03, -2.66, 2.73], ["Al", 0.0, -2.66, -2.76], ["Al", -2.77, -2.66, 0.0], ["Al", 2.72, 0.04, 2.72], ["Al", -2.75, 0.04, -2.74], ["Al", -0.05, 2.79, 2.71], ["Al", 2.71, 2.79, -0.04], ["Al", 0.01, 2.78, -2.74], ["Al", -2.75, 2.78, 0.01], ["Al", 2.74, 0.07, -2.78], ["Al", -2.79, 0.07, 2.74]]}}}, "notes": {"on all the methods": ["Charges from +1 to −1 were calculated, in a supercell of 54 atoms whose images lie 11.6 Å apart. There, at one mean-value k-point, away from Γ, VASP relaxed 17 defect structures with PBEsol, and then, with r²SCAN, the best at each charge that the defect held. A relaxation stops, often at its first step in the second functional, once it is predicted to gain under 4 meV more in the first or 8 meV in the second (16 after its first step), and that gain is counted. One that runs out of steps may have up to 50 meV left. The size correction (after Kumagai and Oba) uses a static permittivity of 9.5. Of the structures in PBEsol, 8 began from random distortions, at charges of +1 and 0. Where PBEsol left other forms near the best there, the lowest few were relaxed in r²SCAN too. That stage found no clearly lower state that is counted.", "Only the nearest neighbours are listed, so longer bonds may be left out.", "Every value leaves out spin–orbit coupling, which in r²SCAN narrows the host's gap by 0.02 eV (1%).", "The host was relaxed with its symmetry kept. On a coarser k-mesh that both codes took, VASP's gap with the supercell's PAW files differs from our DFT code's in HSE06 by +0.004 eV (+0.2%), and in DD-RSH-CAM by +0.014 eV (+0.6%).", "DD-RSH-CAM's share of exact exchange comes from the electronic permittivity in r²SCAN, and wasn't made self-consistent. Fitted to the screening in the random-phase approximation on r²SCAN's bands, its inverse range is 1.23 Å⁻¹.", "The search can still miss a lower structure. In 91 settled defects of a random sample, twelve further random starting structures at each charge that they held lowered the least energy at some Fermi level by over 0.1 eV in 11, in r²SCAN's first supercell. The median of those falls was 0.4 eV (17% of the gap), and the largest 1.9 eV. Counting unstable charges too, 27 of 424 states fell by over 0.1 eV. This record's values include no such further random structures.", "To scale any error here, 0.1 eV is 4.4% of this crystal's gap in HSE06. The tests and other runs of ours that the methods' notes cite mostly used earlier builds of the programs."], "on r²SCAN": ["Aligned by the mean electrostatic potential, HSE06's valence-band top lies 0.30 eV below r²SCAN's, and its conduction-band bottom 0.05 eV above r²SCAN's, whose gap is 1.93 eV with the supercell's settings. Unless it is said below, a deep level stays put while those edges move, so its depth changes by that edge's shift.", "With r²SCAN, VASP also ran the states that are stable or nearly so in a larger supercell, of 128 atoms whose images lie 15.5 Å apart, but at a charge of 0, a carrier that was held in the first cell didn't stay localised there by our test, which can be too strict. So they all keep the first cell's energies, of which that state's is less sure than usual. In the larger cell the trapped electron kept 24% of its orbital on its leading atom, against 32% in the first. So it isn't settled that the electron traps itself, and its trapped structure may come from the first cell's small size.", "It isn't known whether the defect can turn negative.", "At a charge of +1, it has 4 P at 2.30 Å, where Al had 4 P at 2.37 Å. At a charge of 0 the defect has the localised electron. 32% of its orbital is on one Si, with 25% in all on two P nearby. The Si's 4 bonds to P, of 2.30 Å, lengthen by 0.02 Å.", "These further numbers aren't settled. The distortion that traps the electron costs 0.20 eV, so that its light would peak at 2.01 eV.", "At a charge of 0 the electron is loosely trapped. In our tests such ones came out up to 1.1 eV deeper than in HSE06, so that charge's energy and levels aren't settled.", "These numbers aren't settled, and are only for information. With the Fermi level at the valence-band top, the formation energy came out at 0.95 eV at a charge of 0. A localised carrier's energy is from an orbital of the distorted cell without it, and moves with its band edge from r²SCAN to HSE06. Counted from the valence-band top, the runs put the level (+1/0) at 2.20 eV.", "With the Fermi level less than 1.25 eV above the valence-band top its energy is below zero, so it would form until it had pushed the Fermi level back.", "The chemical potentials rest on energies at 0 K in r²SCAN, by our DFT code, of the elements, the host and any competing phases, each relaxed within its symmetry and searched for lower magnetic states in small cells. Those phases were picked from lists of known and predicted crystals by earlier calculations and learned potentials' estimates, so one may have been missed. Unmeasured cells that seem to be only the host with a little of the guest weren't counted.", "The formation energy depends only on the difference between the two chemical potentials, and other pairs may give the same."], "on HSE06": ["Our DFT code then relaxed the perfect cell and four of the defect's structures in HSE06, on the same lattice. The perfect cell's atoms hardly moved. The valence-band top is the perfect cell's highest level, moved by HSE06's step from its k-point to the true top, and the gap of 2.3 eV is HSE06's by our DFT code.", "At each structure's end our DFT code searched for a lower electronic state, with the net spin free. The atoms were held in that search, so it can miss a state that is lower only once they have moved. For the states that count it found none more than 0.03 eV lower.", "With r²SCAN, VASP also ran the states that are stable or nearly so in a larger supercell, of 128 atoms whose images lie 15.5 Å apart, but at a charge of 0, a carrier that was held in the first cell didn't stay localised there by our test, which can be too strict. So they all keep the first cell's energies, of which that state's is less sure than usual.", "As the Fermi level rises through the gap, the defect's charge goes from +1 to 0. (+1/0) is shallow: no deeper state of its electron was found, and a hydrogen-like model with a calculated band mass of 0.33 free-electron masses binds it by roughly 0.05 eV. No negative state was found to be stable in the gap (but no starting structure put a second electron into the first one's distortion).", "Counting from the valence-band top, the study from r²SCAN's energies, in the same gap, has (+1/0) at 2.20 eV. That study's energy at a charge of 0 isn't plain r²SCAN's, whose self-interaction tends to spread a carrier. The trapped electron's energy is taken from its orbital, as calculated in the same structure without that carrier. Not all of that study's levels are settled.", "At a charge of +1, it has 4 P at 2.30 Å, where Al had 4 P at 2.37 Å.", "The defect's own relaxation in HSE06 gained 0.00 eV at +1 and 0.00 eV at 0.", "These further numbers aren't settled. A state at a charge of −1 isn't counted, since a carrier is held only weakly or loosely, and a distortion that wasn't calculated might trap it. If it is counted, then by HSE06's own states, at +1, 0 and −1, the uncounted state at a charge of −1 misses being stable by 0.65 eV. The energy of so spread an electron depends on the cell. At its one k-point, the perfect crystal's lowest empty level lies 0.61 eV above the conduction-band bottom, and the electron gains up to 0.12 eV by exchange with itself.", "A shallow level's depth isn't the hybrid's own, since the model takes the mass and permittivity that the study in r²SCAN used."], "on DD-RSH-CAM": ["Our DFT code then relaxed the perfect cell and four of the defect's structures in DD-RSH-CAM, on the same lattice. The perfect cell's atoms hardly moved. The valence-band top is the perfect cell's highest level, moved by DD-RSH-CAM's step from its k-point to the true top, and the gap of 2.5 eV is DD-RSH-CAM's by our DFT code. DD-RSH-CAM's share of exact exchange falls from 100% at short range to 14% at long range, which is the inverse of the crystal's electronic permittivity, and is half way between at 0.4 Å.", "At each structure's end our DFT code searched for a lower electronic state, with the net spin free. The atoms were held in that search, so it can miss a state that is lower only once they have moved. For the states that count it found none more than 0.03 eV lower.", "With r²SCAN, VASP also ran the states that are stable or nearly so in a larger supercell, of 128 atoms whose images lie 15.5 Å apart, but at a charge of 0, a carrier that was held in the first cell didn't stay localised there by our test, which can be too strict. So they all keep the first cell's energies, of which that state's is less sure than usual.", "As the Fermi level rises through the gap, the defect's charge goes from +1 to 0. (+1/0) is shallow: no deeper state of its electron was found, and a hydrogen-like model with a calculated band mass of 0.33 free-electron masses binds it by roughly 0.05 eV. No negative state was found to be stable in the gap (but no starting structure put a second electron into the first one's distortion).", "Counting from the valence-band top, the study from r²SCAN's energies, in HSE06's gap of 2.3 eV, has (+1/0) at 2.20 eV. That puts (+1/0) 0.08 eV below HSE06's conduction-band bottom. That study's energy at a charge of 0 isn't plain r²SCAN's, whose self-interaction tends to spread a carrier. The trapped electron's energy is taken from its orbital, as calculated in the same structure without that carrier. Not all of that study's levels are settled.", "At a charge of +1, it has 4 P at 2.30 Å, where Al had 4 P at 2.37 Å.", "The defect's own relaxation in DD-RSH-CAM gained 0.00 eV at +1 and 0.01 eV at 0.", "These further numbers aren't settled. Another state at a charge of 0 isn't counted, since a carrier has a wide orbital, which in so small a cell gains too much by exchange with itself. A state at a charge of −1 isn't counted, since a carrier is held only weakly or loosely, and a distortion that wasn't calculated might trap it. If they are counted, then by DD-RSH-CAM's own states, at +1, 0 and −1, (+1/0) lies 0.01 eV below the conduction-band bottom, and the uncounted state at a charge of −1 misses being stable by 0.41 eV. The energy of so spread an electron depends on the cell. At its one k-point, the perfect crystal's lowest empty level lies 0.60 eV above the conduction-band bottom, and the electron gains up to 0.24 eV by exchange with itself.", "A shallow level's depth isn't the hybrid's own, since the model takes the mass and permittivity that the study in r²SCAN used."]}, "run_times": ["HSE06 single point, with a search for lower states, in our DFT code (54 atoms): 66 s on 8 vCPUs (AMD EPYC).", "HSE06 relaxation, with a search for lower states, in our DFT code, 5 runs (54 atoms): 26 to 478 s each on 8 vCPUs (AMD EPYC, Intel Xeon).", "HSE06 band edges of the host in our DFT code (2 atoms): 4 s on 16 vCPUs (AMD EPYC).", "DD-RSH-CAM single point, with a search for lower states, in our DFT code (54 atoms): 87 s on 8 vCPUs (AMD EPYC).", "DD-RSH-CAM relaxation, with a search for lower states, in our DFT code, 5 runs (54 atoms): 34 to 429 s each on 8 vCPUs (AMD EPYC).", "DD-RSH-CAM band edges of the host in our DFT code (2 atoms): 5 s on 16 vCPUs (AMD EPYC).", "HSE06 single point of a reference in our DFT code, 2 runs (1 to 2 atoms): 7 to 11 s each on 8 vCPUs (AMD EPYC).", "r²SCAN single point, with a search for lower states, in our DFT code, 3 runs (54 atoms): 15 to 83 s each on 8 vCPUs (AMD EPYC, Intel Xeon).", "r²SCAN single point of a reference in our DFT code, 2 runs (1 to 2 atoms): 3 s each on 8 vCPUs (AMD EPYC)."]}